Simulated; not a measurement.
{"step": "PO* → O* + P*", "face": "CoSi(100)", "about": "Part of a survey of atoms and small clusters of C, B, Si and P, some with N or O, which a precursor or co-reactant might leave in the thermal atomic layer deposition of CoSi on itself. The slab was cut from the crystal at rev-vdW-DF2's lattice (a = 4.419 Å), and is 7.5 Å thick, with its lowest 50% of atoms held and Co and Si outermost. In rev-vdW-DF2 it had the lowest surface energy, by only 1 to 3%, of 29 endings of 6 low-index faces that aren't polar, each in its smallest cell, at chemical potentials midway between those of the film's equilibria with its two neighbouring solids. In rev-vdW-DF2's tests of this slab with Cl, CO and an adatom, a finer k-mesh than the energies' moved an energy of adsorption by up to 0.008 eV (0.5%), a wider cell (where the site was the same) by 0.005 eV (0.3%), and more held layers by 0.01 eV (0.7%), where the percentages are of those energies' mean size. The clean slab has no moment in rev-vdW-DF2, but r²SCAN+rVV10 has a magnetic state that is 20 meV an atom lower, which isn't used.", "method": "Plane-wave PAW DFT in our DFT code. rev-vdW-DF2 made the structures and vibrations, from starts that learned potentials proposed, and r²SCAN+rVV10, optB88-vdW and RPBE are single points on those structures. optB88-vdW is close kin to rev-vdW-DF2, so their agreement shows little, and RPBE has no dispersion, so it binds large fragments too weakly. A star marks what is adsorbed. Each fragment is alone in its cell on a clean face, where a film that grows is crowded and rough. Energies are electronic, with no zero-point energy unless they say so. The slab is Co48Si48, with its lowest 48 atoms held, in a cell of 1.17 nm² by 22.5 Å, with a dipole correction. Its k-mesh is 2×2 shifted for structures and 3×3 for energies, which are extrapolated from a Gaussian smearing of 0.2 eV. Each energy had a search for lower electronic states. rev-vdW-DF2's also tested for a magnet, and the other methods have spin only where it found one. Wavenumbers are with the slab held still, so by the reduced mass the stretch of a bond to one of its atoms is too low, by up to about half where that atom is much the lighter. Reactants and products are each at their lowest found, and apart, from runs that aren't among those timed here. Atoms count as bonded within 1.22 times the sum of their covalent radii plus 0.1 Å, and hollows of different stacking aren't told apart.", "search": "The learned potential PET-MAD began 18 scans and 40 guesses with the bonds half made, and refined the lowest, which it also tried at 24 other places. Another learned potential climbed from 32 copies of the lowest tops. DFT tried 4 of the lowest paths, and a lower one may exist. Moves between sites and conformers are taken to be faster than the step. One calculator jumped between all these structures, which is the likely cause of any warning on its trajectory's energy.", "known_errors": ["Against 15 barriers of small molecules on Ru, Rh, Ir and NiAl, derived from measurements (three are those of functionals that match molecular beams, one of them RPBE), the mean absolute error was 0.41 eV (46% of the mean size) in rev-vdW-DF2, 0.50 (55%) in r²SCAN+rVV10, 0.35 (39%) in optB88-vdW and 0.16 (18%) in RPBE. On average rev-vdW-DF2 put the 7 from the gas 0.56 eV (77%) too low, the 5 splittings on the surface 0.29 eV (31%) too low and the 3 recombinations 0.28 eV (22%) too high. In rev-vdW-DF2, 29 differences between them of over 0.2 eV (0.87 on average) were 58% off, and 86% had the right sign. So rev-vdW-DF2 missed our pass mark (0.2 eV and 25%, with differences under 50% off and 85% right in sign). RPBE met it. Trends between faces are barely tested. No measured case had a halogen, a precursor or a large ligand, or was on Mo or a silicide.", "No measured case had B, Si, P, a bare cluster or a C–C scission, and the error in an energy of formation grows with each atom.", "A random 162 steps were searched again on PET-MAD alone, about three times as hard and from another seed. In rev-vdW-DF2 its top was over 0.1 eV lower (about 14% of a typical barrier) in 24, and that much higher in 11. Only 10 of the lower ones were converged saddles that lead to the products, and those were at most 0.5 eV lower.", "As a test of the program alone, VASP made r²SCAN+rVV10 single points on the same structures for 1099 steps of smaller fragments without spin. Its barriers differed from our DFT code's by a mean 0.004 eV (0.6% of their mean size), and by at most 0.03."], "outcome": "The top is a saddle that was converged on DFT's forces, with a negative curvature along its mode. DFT relaxations from its two sides gave the structures before and after it. Those could stop at 0.05 eV/Å, so either may be a shelf and no true minimum.", "top_above_the_reactants_eV": {"rev-vdW-DF2": 0.23, "r²SCAN+rVV10": 0.29, "optB88-vdW": 0.22, "RPBE": 0.23, "range": "0.07 eV, 29% of their mean size (0.07 eV without RPBE)"}, "reaction_energy_eV": {"rev-vdW-DF2": -0.23, "r²SCAN+rVV10": -0.23, "optB88-vdW": -0.29, "RPBE": -0.13, "range": "0.16 eV, 73% of their mean size (0.06 eV without RPBE)", "signs": "agree"}, "rates": {"about": "By transition-state theory, at kT/h over the highest in free energy of the top and the two sides, with no tunnelling, diffusion or count of equivalent paths. Where two fragments meet, a constant is per site, and is to be multiplied by both coverages. The adsorbate's atoms vibrate harmonically on a rigid slab, with imaginary modes and those under 50 cm⁻¹ raised to that, which understates the entropy of what is loosely bound.", "°C": [200, 300, 400], "forward": {"rev-vdW-DF2_zero_point_change_to_the_top_eV": -0.02, "rev-vdW-DF2_prefactor_over_the_top_at_300_°C_per_s": "6.4e+12", "log10_rate_constant_per_s": {"rev-vdW-DF2": [10.5, 10.9, 11.2], "r²SCAN+rVV10": [9.8, 10.4, 10.8], "optB88-vdW": [10.6, 11.0, 11.3], "RPBE": [10.5, 10.9, 11.2], "range": [0.8, 0.6, 0.5], "range_without_RPBE": [0.8, 0.6, 0.5]}}, "backward": {"rev-vdW-DF2_zero_point_change_to_the_top_eV": -0.02, "rev-vdW-DF2_prefactor_over_the_top_at_300_°C_per_s": "6.9e+12", "log10_rate_constant_per_s": {"rev-vdW-DF2": [8.0, 8.9, 9.5], "r²SCAN+rVV10": [7.4, 8.4, 9.1], "optB88-vdW": [7.5, 8.5, 9.1], "RPBE": [9.1, 9.8, 10.3], "range": [1.7, 1.4, 1.2], "range_without_RPBE": [0.6, 0.5, 0.4]}}}, "in_rev-vdW-DF2": {"apart": {"PO*": "O to 1 Co and 1 Si; P to 2 Co and 1 Si", "O*": "O to 1 Co and 2 Si", "P*": "P to 2 Co and 1 Si"}, "along_the_path": {"before": {"eV_against_the_top_on_the_structures_mesh": -0.24, "parting_O1–P2_Å": 1.82, "bonded": "O to 1 Co and 1 Si; P to 2 Co and 1 Si"}, "top": {"eV_against_the_top_on_the_structures_mesh": 0.0, "parting_O1–P2_Å": 2.53, "bonded": "O to 1 Co and 1 Si; P to 2 Co and 2 Si"}, "after": {"eV_against_the_top_on_the_structures_mesh": -0.37, "parting_O1–P2_Å": 3.74, "bonded": "O to 1 Co and 1 Si; P to 3 Co and 2 Si"}}, "at_the_top": {"bonds_to_the_slab_Å": {"O1–Si(s)": [1.66], "O1–Co(s)": [1.93], "P2–Co(s)": [2.14, 2.29], "P2–Si(s)": [2.55, 2.59]}, "bader_charge_e": -1.4, "bader_charges_e": {"O1": -1.29, "P2": -0.1}, "work_function_eV": {"clean": 4.79, "with_it": 5.08}, "d_band_centre_of_the_bonded_atoms_when_clean_eV": -1.15, "moment_of_the_cell_μB": 0.59, "largest_move_of_a_slab_atom_Å": 0.17, "wavenumbers_cm-1": "112i 153 182 343 348 659", "structure_Å": "O1 0.00 0.00 1.30; P2 2.53 -0.05 1.24; Si(s) 0.47 -0.98 0.04; Co(s) -0.52 1.38 0.06; Co(s) 2.05 0.69 -0.87; Si(s) 4.25 -0.23 -0.69; Co(s) 2.69 -1.76 -0.03"}}, "doubts": ["Some of these results are doubtful; see the notes after them."], "notes_on_the_results": {"doubts": ["PO* has a moment, but r²SCAN+rVV10 would make the whole slab a magnet. So that method ran without spin, and its energy includes rev-vdW-DF2's change with spin, of -0.01 eV.", "The top has a moment, but r²SCAN+rVV10 would make the whole slab a magnet. So that method ran without spin, and its energy includes rev-vdW-DF2's change with spin, of -0.02 eV."]}, "run_times": ["a search for a fragment's poses with the learned potential PET-MAD (98 atoms): 181 s on 16 vCPUs (AMD EPYC).", "a search for a step's saddles with the learned potential PET-MAD (98 atoms): 861 s on 16 vCPUs (AMD EPYC).", "rev-vdW-DF2 search for a saddle and its ends in our DFT code, with the learned potential PET-MAD choosing the steps, 2 runs (98 atoms): 402 to 767 s each on 16 vCPUs (Intel Xeon).", "rev-vdW-DF2 relaxation of a slab in our DFT code (96 atoms): 26 s on 16 vCPUs (AMD EPYC).", "rev-vdW-DF2 single point on a slab in our DFT code, with a search for lower electronic states, 4 runs (96 to 98 atoms): 20 to 762 s each on 16 vCPUs (AMD EPYC, Intel Xeon).", "r²SCAN+rVV10 single point on a slab in our DFT code, with a search for lower electronic states, 2 runs (96 to 98 atoms): 140 to 557 s each on 16 vCPUs (AMD EPYC, Intel Xeon).", "optB88-vdW single point on a slab in our DFT code, with a search for lower electronic states, 2 runs (96 to 98 atoms): 38 to 1,488 s each on 16 vCPUs (AMD EPYC).", "RPBE single point on a slab in our DFT code, with a search for lower electronic states, 2 runs (96 to 98 atoms): 33 to 2,618 s each on 16 vCPUs (AMD EPYC, Intel Xeon).", "searches for saddles and their ends with a learned potential, and not DFT (98 atoms): 13 s on one shared H100.", "rev-vdW-DF2 force constants of an adsorbate by finite differences in our DFT code (98 atoms): 170 s on 16 vCPUs (AMD EPYC)."]}